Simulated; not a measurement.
{"formula": "RuCu2Al3", "space_group": "P4/mmm", "property": "orbital make-up of the electronic states", "method": {"name": "r²SCAN, with Löwdin's projections of the states", "program": "our DFT code", "known_error": "In our tests on 61 crystals, our DFT code and VASP agreed within 0.05 eV on a centre and 1 point on a share nine times in ten, but another choice of orbitals often changes a share by 10 to 60% of itself, and typically moves a centre by 0.1 eV, or by 0.3 for an early metal's d and 0.7 for a metal's p."}, "notes": ["Our DFT code projects the states on free atoms' orbitals, made orthogonal by Löwdin's method, and our own script averages over energy, so counts and shares are approximate.", "A shell's centre is the mean energy of the middle 80% of its filled states, over all its element's atoms, and its marks are the means around their 10% and 90% points. Its count includes its share of the bonds, so a formally empty shell has one too.", "Energies are from the Fermi level, and states are counted down to −12 eV, or −17 for Al 3p. A shell may have gaps between its marks, so its centre is a mean and needn't be a level. Weight in a distant band can pull a mark far out, and the centre too.", "Densities of states are of both spins, and are converged to about 5%, except beside narrow peaks and in dips. Those at the Fermi level are averaged over about 0.1 eV, so beside a steep edge they take in its tail.", "The rest of the states lies in shells that aren't named, such as most elements' outer s, or in no orbital, as between the atoms. Most metals' empty p shells aren't projected on, so their neighbours' counts and shares take in part of that weight."], "structure": {"cell": {"a": 3.014, "c": 8.641}, "sites": [["Ru", "1a", 0, 0, 0], ["Cu", "2g", 0, 0, 0.3332], ["Al", "1d", 0.5, 0.5, 0.5], ["Al", "2h", 0.5, 0.5, 0.16]], "relaxed_in": "r²SCAN", "starting_structure": "a calculated one from the Alexandria database"}, "values": {"filled_shells": {"Ru 4d": {"electrons_per_atom": 7.7, "centre_eV": -2.61, "lower_mark_eV": -5.4, "upper_mark_eV": -1.0}, "Cu 3d": {"electrons_per_atom": 9.7, "centre_eV": -4.1, "lower_mark_eV": -5.2, "upper_mark_eV": -3.0}, "Al 3p": {"electrons_per_atom": 2.3, "centre_eV": -4.36, "lower_mark_eV": -8.3, "upper_mark_eV": -1.0}}, "states_at_the_fermi_level_per_eV_per_atom": 0.17, "mean_states_per_eV_per_atom_in_ranges_from_the_fermi_level": {"−1.5 to 0 eV": 0.44, "−0.3 to 0 eV": 0.19, "0 to 0.3 eV": 0.17, "0 to 1.5 eV": 0.25}, "shares_at_the_fermi_level_percent": {"Al 3p": 44, "Ru 4d": 17, "Cu 3d": 10, "the rest": 29}, "states_at_the_fermi_level_per_eV_per_atom_of_its_element": {"Ru 4d": 0.17, "Cu 3d": 0.052, "Al 3p": 0.15}}, "ground_state": {"method": "r²SCAN", "program": "our DFT code", "energy_above_hull_meV_per_atom": 37, "magnetic_order": "none"}, "notes_on_the_results": {"notes": ["Within 1.5 eV of the Fermi level the density of states, per eV and atom and averaged over about 0.1 eV, is highest (0.72) at −1.00 eV. Within 1.5 eV of the Fermi level it is lowest (0.16) at +0.20 eV."]}, "run_times": {"this_property": ["Our DFT code, r²SCAN single point with density of states (6 atoms, 576 k-points, 3,872-point k-mesh for the density of states): 21 s on 4 vCPUs (AMD EPYC)."]}}